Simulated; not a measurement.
{"formula": "Mg3IrAl3Si2", "space_group": "P-62m", "property": "optical response and colour of a metal", "method": {"name": "r²SCAN", "program": "dft", "known_error": "In our tests on 21 metals, its reflectance near 633 nm missed the measured one by 4 percentage points in the median, but by 19 to 28 in copper, TiN and AuAl₂, and in an earlier test by 38 in VN."}, "notes": ["The spectrum is that of independent particles, without local fields or spin–orbit coupling. The free electrons' damping isn't calculated, but taken as 0.1 eV. The transitions between bands are smeared by 0.1 eV, and their lifetimes, which would smooth peaks and dips, are left out.", "A reflectance is a flat surface's at normal incidence, and the colour is that of its mirror reflection in daylight. They and ε are means over polarisations. The film is free-standing and has that mean ε, and the sunlight is AM1.5G. The sphere is far smaller than the wavelength, and a value for a range is a mean over photon energy. The dip is the lowest clear local minimum from 390 to 750 nm, and its place is only rough.", "The lowest plasmon is taken as the first energy at which ε₁ rises through zero with an ε₂ under 2, or under 5 if that zero is sharp. The strongest peak of energy loss can lie far higher. Over 8 eV ε₁ often grazes zero, so the plasmon can be many eV wide, and another zero could have counted. Its energy hasn't been tested against measurement."], "values": {"unscreened_plasma_energy_of_free_electrons_eV": 5.27, "least_unscreened_plasma_energy_over_polarisations_eV": 5.15, "polarisation_of_plasmon_and_onset": "none, as they are those of the mean ε", "lowest_plasmon_eV": 16.59, "interband_onset_eV": null, "reflectance_percent": {"450 nm": 45, "550 nm": 55, "633 nm": 50, "650 nm": 48}, "permittivity_at_633_nm": {"ε1": 9.1, "ε2": 21}, "dip_in_reflectance": {"wavelength_nm": 740, "reflectance_percent": 44}, "interband_ε2": {"0.5 eV": 10, "0.75 eV": 13, "1 eV": 22, "1.25 eV": 23, "1.5 eV": 13, "2 eV": 21, "3 eV": 22, "5 eV": 9.3}, "colour_CIELAB": {"L*": 78, "a*": -4, "b*": 6, "C*": 7}, "sunlight_absorbed_by_an_opaque_piece_percent": 45, "daylight_through_a_10_nm_film_percent": 20, "width_of_hyperbolic_range_eV": 0.0, "absorption_of_a_small_sphere_in_water_um2_per_um3": {"400 to 700 nm": 11, "700 to 1350 nm": 7.1}, "mean_interband_ε2_from_800_to_2500_nm": 17}, "structure": {"cell": {"a": 6.674, "c": 3.971}, "sites": [["Mg", "3f", 0.4048, 0, 0], ["Ir", "1a", 0, 0, 0], ["Al", "3g", 0.7559, 0, 0.5], ["Si", "2d", "1/3", "2/3", 0.5]], "relaxed_in": "r²SCAN", "starting_structure": "a calculated one from the Alexandria database"}, "ground_state": {"method": "r²SCAN", "program": "dft", "energy_above_hull_meV_per_atom": 60, "magnetic_order": "none"}, "notes_on_the_results": {"notes": ["The free electrons' plasma energy is 5.27 eV (5.1 across c and 5.5 along c). The mean ε₁ first rises through zero at 1.47 eV, but with an ε₂ of 14 that is too damped to count as a plasmon. The lowest zero that is sharp, or has little loss, is the plasmon at 16.59 eV.", "Up to 8 eV, the mean ε₂ of the transitions between bands has local peaks of 23 at 1.1 eV, 24 at 2.2 eV and 24 at 3.1 eV. It is already over 1 at 0.3 eV, the lowest energy that is looked at, so no onset is given. A clear window, in which it stays under 1 just above the plasmon, is looked for only where the plasmon lies under 5 eV.", "At 633 nm, depending on the polarisation, it reflects 48% across c and 53% along c, a contrast of 5 points.", "Between 0.5 and 5 eV, a small sphere of it in water absorbs with its most prominent peak at 2.64 eV, where its cross-section for each volume is 16 μm² per μm³ and ε is 2.7 + 15i for the polarisation that absorbs most. By 5 eV that cross-section has risen further, to 48. The sphere's plasmon needs ε₁ near −3.5 and a small ε₂.", "From 1.06 eV to 1.53 eV, ε₁ is negative for one polarisation and positive for another. But to count as hyperbolic it has to be larger in size than ε₂ in both, and no such range is 0.05 eV wide. Within that stretch it comes nearest at 1.43 eV, where ε is −5.7 + 15i across c and 5.4 + 14i along c."]}, "run_times": {"this_property": ["r²SCAN single point with independent-particle optics (9 atoms, 539 k-points, 84 bands, k·p interpolation between the k-points): 56 s on 4 vCPUs (AMD EPYC)."]}}